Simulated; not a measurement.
{"formula": "C17H13BrO2Se", "space_group": "P-1", "property": "electric field gradients and quadrupole couplings", "method": {"name": "r²SCAN+rVV10", "program": "dft", "known_error": "In our tests on 74 crystals, 83 quadrupole couplings of various elements lay typically 10% from the measured ones, and within 25% four times in five, though small ones can be far off."}, "notes": ["The gradients are for atoms at rest. Vzz is the tensor's principal value of largest size. A coupling is the size of eQVzz/h, for the isotope's tabulated quadrupole moment Q (Stone, IAEA, INDC(NDS)-0833, 2021). A site's number counts its element's sites in the structure's order.", "Our tests had no ²H. Where water or a CH₃, NH₃ or NH₄ group turns, a measured coupling is an average, and can be far smaller.", "The remaining notes are on the crystal's structure and ground state.", "In a crystal of molecules, the gap in r²SCAN+rVV10 was typically 35 to 45% narrower than by G₀W₀ in our tests."], "caution": "Some of these results are doubtful; see the notes after them.", "values": {"sites": {"C1": {"Vzz_1e21_V_per_m2": 2.7, "asymmetry": 0.18}, "C2": {"Vzz_1e21_V_per_m2": -2.21, "asymmetry": 0.23}, "C3": {"Vzz_1e21_V_per_m2": 1.83, "asymmetry": 0.13}, "C4": {"Vzz_1e21_V_per_m2": -3.27, "asymmetry": 0.91}, "C5": {"Vzz_1e21_V_per_m2": -2.17, "asymmetry": 0.23}, "C6": {"Vzz_1e21_V_per_m2": 3.4, "asymmetry": 0.24}, "C7": {"Vzz_1e21_V_per_m2": 3.16, "asymmetry": 0.22}, "C8": {"Vzz_1e21_V_per_m2": 3.02, "asymmetry": 0.22}, "C9": {"Vzz_1e21_V_per_m2": 2.89, "asymmetry": 0.11}, "C10": {"Vzz_1e21_V_per_m2": 4.85, "asymmetry": 0.06}, "C11": {"Vzz_1e21_V_per_m2": 2.7, "asymmetry": 0.41}, "C12": {"Vzz_1e21_V_per_m2": 2.78, "asymmetry": 0.36}, "C13": {"Vzz_1e21_V_per_m2": 3.22, "asymmetry": 0.18}, "C14": {"Vzz_1e21_V_per_m2": 2.98, "asymmetry": 0.35}, "C15": {"Vzz_1e21_V_per_m2": 2.09, "asymmetry": 0.25}, "C16": {"Vzz_1e21_V_per_m2": 2.13, "asymmetry": 0.22}, "C17": {"Vzz_1e21_V_per_m2": -3.57, "asymmetry": 0.03}, "H1": {"Vzz_1e21_V_per_m2": 2.87, "asymmetry": 0.07, "isotope": "2H", "quadrupole_coupling_size_MHz": 0.199, "highest_NQR_line_MHz": 0.152}, "H2": {"Vzz_1e21_V_per_m2": 2.8, "asymmetry": 0.09, "isotope": "2H", "quadrupole_coupling_size_MHz": 0.193, "highest_NQR_line_MHz": 0.149}, "H3": {"Vzz_1e21_V_per_m2": 2.72, "asymmetry": 0.05, "isotope": "2H", "quadrupole_coupling_size_MHz": 0.188, "highest_NQR_line_MHz": 0.143}, "H4": {"Vzz_1e21_V_per_m2": 2.82, "asymmetry": 0.04, "isotope": "2H", "quadrupole_coupling_size_MHz": 0.195, "highest_NQR_line_MHz": 0.148}, "H5": {"Vzz_1e21_V_per_m2": 2.71, "asymmetry": 0.08, "isotope": "2H", "quadrupole_coupling_size_MHz": 0.188, "highest_NQR_line_MHz": 0.144}, "H6": {"Vzz_1e21_V_per_m2": 2.83, "asymmetry": 0.07, "isotope": "2H", "quadrupole_coupling_size_MHz": 0.195, "highest_NQR_line_MHz": 0.15}, "H7": {"Vzz_1e21_V_per_m2": 2.88, "asymmetry": 0.06, "isotope": "2H", "quadrupole_coupling_size_MHz": 0.199, "highest_NQR_line_MHz": 0.152}, "H8": {"Vzz_1e21_V_per_m2": 2.54, "asymmetry": 0.08, "isotope": "2H", "quadrupole_coupling_size_MHz": 0.175, "highest_NQR_line_MHz": 0.135}, "H9": {"Vzz_1e21_V_per_m2": 2.85, "asymmetry": 0.07, "isotope": "2H", "quadrupole_coupling_size_MHz": 0.197, "highest_NQR_line_MHz": 0.151}, "H10": {"Vzz_1e21_V_per_m2": 2.89, "asymmetry": 0.07, "isotope": "2H", "quadrupole_coupling_size_MHz": 0.2, "highest_NQR_line_MHz": 0.154}, "H11": {"Vzz_1e21_V_per_m2": 2.84, "asymmetry": 0.1, "isotope": "2H", "quadrupole_coupling_size_MHz": 0.196, "highest_NQR_line_MHz": 0.152}, "H12": {"Vzz_1e21_V_per_m2": 2.86, "asymmetry": 0.07, "isotope": "2H", "quadrupole_coupling_size_MHz": 0.198, "highest_NQR_line_MHz": 0.152}, "H13": {"Vzz_1e21_V_per_m2": 2.85, "asymmetry": 0.07, "isotope": "2H", "quadrupole_coupling_size_MHz": 0.197, "highest_NQR_line_MHz": 0.151}, "O1": {"Vzz_1e21_V_per_m2": 18.3, "asymmetry": 0.18, "isotope": "17O", "quadrupole_coupling_size_MHz": 11.3, "highest_NQR_line_MHz": 3.38}, "O2": {"Vzz_1e21_V_per_m2": 17.0, "asymmetry": 0.69, "isotope": "17O", "quadrupole_coupling_size_MHz": 10.5, "highest_NQR_line_MHz": 2.93}, "Se": {"Vzz_1e21_V_per_m2": -32.0, "asymmetry": 0.23}, "Br": {"Vzz_1e21_V_per_m2": 72.9, "asymmetry": 0.06, "Vzz_axis": "towards a neighbouring C", "isotope": "79Br", "quadrupole_coupling_size_MHz": 544, "highest_NQR_line_MHz": 272}}}, "structure": {"cell": {"a": 4.88, "b": 11.208, "c": 13.772, "alpha": 108.5, "beta": 98.25, "gamma": 93.18}, "sites": [["C", "2i", -0.0017, 0.215, 0.482], ["C", "2i", 0.005, 0.8034, 0.7986], ["C", "2i", 0.042, 0.1782, 0.2997], ["C", "2i", 0.0655, 0.759, 0.609], ["C", "2i", 0.0681, 0.4507, 0.1935], ["C", "2i", 0.1166, 0.1285, 0.1202], ["C", "2i", 0.1665, 0.4703, 0.1099], ["C", "2i", 0.1732, 0.1216, 0.4882], ["C", "2i", 0.1819, 0.5254, 0.2947], ["C", "2i", 0.1992, 0.2365, 0.8333], ["C", "2i", 0.2253, 0.084, 0.3092], ["C", "2i", 0.2832, 0.0572, 0.4031], ["C", "2i", 0.2959, 0.0378, 0.131], ["C", "2i", 0.3489, 0.017, 0.2242], ["C", "2i", 0.3771, 0.5671, 0.1257], ["C", "2i", 0.3939, 0.6207, 0.3112], ["C", "2i", 0.4887, 0.6438, 0.2269], ["H", "2i", 0.0864, 0.7338, 0.4502], ["H", "2i", 0.054, 0.1513, 0.7987], ["H", "2i", 0.0698, 0.1461, 0.0468], ["H", "2i", 0.0744, 0.4099, 0.0321], ["H", "2i", 0.0859, 0.3159, 0.8687], ["H", "2i", 0.1083, 0.5101, 0.3609], ["H", "2i", 0.2159, 0.1027, 0.5609], ["H", "2i", 0.3607, 0.2241, 0.8921], ["H", "2i", 0.3861, 0.9831, 0.0656], ["H", "2i", 0.4167, 0.9836, 0.4053], ["H", "2i", 0.4418, 0.5859, 0.0596], ["H", "2i", 0.4882, 0.6789, 0.3894], ["H", "2i", 0.4846, 0.9472, 0.2349], ["O", "2i", 0.2765, 0.739, 0.9684], ["O", "2i", 0.3145, 0.2568, 0.7491], ["Se", "2i", 0.2437, 0.6822, 0.8399], ["Br", "2i", 0.3132, 0.6321, 0.6043]], "relaxed_in": "r²SCAN+rVV10", "starting_structure": "a measured one from the Crystallography Open Database"}, "ground_state": {"method": "r²SCAN+rVV10", "program": "dft", "energy_above_hull_meV_per_atom": 270, "magnetic_order": "none"}, "notes_on_the_results": {"notes": ["By Löwdin's projections, Br's p orbital along the axis of Vzz holds 1.21 electrons, and the two across it 1.93 each on average. These counts move charge from anions to cations, so they compare only between sites with like neighbours, and to about 0.03 electron. In our tests such counts followed large changes of a gradient, but not always those of about 10%.", "Where the asymmetry is near 1, Vzz's sign and axis say little."]}, "run_times": {"this_property": ["r²SCAN+rVV10 single point with electric field gradients (68 atoms, 72 k-points): 38 s on 16 vCPUs (AMD EPYC).", "r²SCAN+rVV10 single point (68 atoms, 72 k-points): 59 s on 16 vCPUs (AMD EPYC).", "Together these used 26 vCPU-minutes."]}}